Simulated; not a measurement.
{"material": "amorphous SiO₂", "defect": "Se in place of Si", "method": "These results are calculated by density functional theory, in the hybrid HSE06 unless a key names another functional. The film is modelled by 6 periodic cells, with no surface, which were chosen from 12 for a low energy, a wide gap and few dangling bonds. First the learned potential PET-MAD-S 1.6 quenched them from the melt at about 80 K/ps, with springs to keep hot anions from pairing. r²SCAN then aged each by keeping whichever of over 100 local disturbances lowered it, and r²SCAN+rVV10 relaxed it to zero stress. Plain r²SCAN then relaxed its atoms once more. Each site is a random Si atom of a cell. The film only relaxes about the defect, and isn't melted or annealed with it, so an impurity that was there during growth may be bonded otherwise. Our plane-wave PAW DFT code relaxed each charge at fixed volume and spin, first in r²SCAN (500 eV) from distorted starts and from the neighbouring charges' structures, and then in HSE06 (450 eV) from the best of those, at the k-point (¼, ¼, ¼), with Γ too for the band edges. Spin–orbit coupling and zero-point motion are left out. Charged cells have Kumagai and Oba's correction, and vertical levels that of Gake et al., both in our own code, with the film's dielectric constants from perturbation theory in r²SCAN, at Γ in one to three of its cells.", "known_error": "In our tests, mostly on vacancies, H and main-group guests in oxides and nitrides, a site's thermodynamic level in HSE06 moved by 0.05 eV in VASP at the same structures (root mean square), by 0.2 in a cell four times as large, and by 0.2 with 60% more starts, which moved a mean of six sites by 0.1. Most hardly moved, and a few by 1 eV or more. Those starts moved HSE06's vertical levels by 0.4 eV, and formation energies in both HSE06 and r²SCAN by 0.2, apart from two sites in Si₃N₄. Where we compared them, HSE06's gaps of such cells lay from about 1.5 eV under measured ones (SiO₂ and AlN) to about 1 over (Nb₂O₅), so whether a level near an edge is in a real film's gap isn't settled.", "check_against_measurements": "In HSE06, eleven vertical levels in amorphous oxides were 0.9 eV from measured absorption, photoemission and detrapping energies (root mean square), which misses our bar of 0.6, though an absorption also has the attraction that these leave out. The error in a change was 1.2 eV, against 2.1 for predicting none. HSE06's thermodynamic levels in two silicate glasses failed against redox potentials in melts: under 80% of pairs were in order, and changes were worse than predicting none. A melt compensates each charge and these cells don't, and the errors follow the defect's charge, by about 1 eV for each unit.", "warnings": ["Some of these results are doubtful; see the notes after them."], "definitions": "A level is the Fermi level at which two relaxed charges are equal in energy, whatever barrier lies between them. A vertical level keeps the atoms of its first charge, and has no attraction between electron and hole. Each method's edges are its own highest filled and lowest empty levels of the same cell with nothing added. They can be tail states, and they and the film's own traps can lie on the miscoordinated atoms that a fast quench leaves. U is the level at which a charge gains an electron less that at which it loses one. It is given only at sites where every carrier is on or beside the defect, and the spin on the Se changes in both steps with no bond between anions made or broken, so its mean needn't be the difference of the mean levels. A carrier counts as spread if under about half of it lies in a sphere of 15 atoms' volume. So small a cell can't hold a shallow, hydrogen-like state. A state with no unpaired electron is spin-restricted. Each method has its own state of each charge, which is the lowest that it found, except that one with a spread carrier has to be 0.7 eV lower to count, and one with a carrier trapped elsewhere 0.5 eV. Charges that weren't tried can be lower, as the film itself can trap further carriers. A bond is any contact within 0.45 Å of the covalent radii's sum that no third atom bridges at over 80°. Formation energies have the Fermi level at the method's own valence edge, and exchange atoms with trigonal Se and Si. They leave out what the glass itself gained, where undoing the defect shows a gain. If the Se held all the change, its formal valence would be the charge plus 4. An atom's spin or share is that in its Voronoi cell.", "charges_tried": ["+2", "+1", "0", "−1"], "site": "1 of 6", "place_angstrom": [7.53, 11.69, 10.82], "bonds_of_the_Si_that_was_there_in_r2scan": "O at 1.60, O at 1.61, O at 1.62, O at 1.64 Å", "the_host_cells_atoms_by_number_of_bonds_in_r2scan": {"O": {"2": 72}, "Si": {"4": 36}}, "structure_before_relaxing_made_from_the_r2scan_host": {"lattice_angstrom": [[11.376, -0.183, 0.083], [-0.183, 11.779, 0.377], [0.083, 0.377, 11.96]], "positions_angstrom": {"O1": [1.97, 9.82, 11.91], "O2": [2.3, 9.64, 4.19], "O3": [10.48, 2.21, 10.49], "O4": [1.3, 4.61, 3.98], "O5": [5.87, 3.27, 6.01], "O6": [4.55, 8.43, 3.78], "O7": [4.61, 11.02, 4.01], "O8": [11.03, 9.3, 10.87], "O9": [1.16, 7.24, 3.78], "O10": [1.61, 10.75, 9.49], "O11": [3.93, 6.27, 11.7], "O12": [4.97, 10.13, 6.44], "O13": [10.45, 5.49, 7.13], "O14": [9.49, 6.19, 12.12], "O15": [6.29, 6.56, 4.25], "O16": [8.74, 8.62, 4.32], "O17": [3.85, 6.69, 9.14], "O18": [0.23, 9.35, 2.57], "O19": [5.28, 1.68, 1.22], "O20": [6.49, 10.69, 10.13], "O21": [9.2, 9.83, 6.56], "O22": [8.81, 4.47, 2.39], "O23": [4.32, 10.02, 8.95], "O24": [0.41, 2.1, 4.07], "O25": [6.4, 5.69, 6.76], "O26": [2.71, 11.08, 7.15], "O27": [5.01, 6.68, 1.91], "O28": [6.47, 3.86, 8.61], "O29": [10.86, 10.85, 0.69], "O30": [0.01, 9.15, 5.22], "O31": [6.12, 5.9, 10.27], "O32": [1.33, 6.48, 8.06], "O33": [1.57, 1.25, 7.79], "O34": [4.58, 4.18, 1.63], "O35": [8.68, 10.7, 11.4], "O36": [2.53, 0.57, 12.23], "O37": [7.26, 2.81, 3.79], "O38": [0.4, 1.68, 1.44], "O39": [8.39, 0.94, 9.36], "O40": [8.34, 3.88, 6.79], "O41": [9.13, 7.06, 2.36], "O42": [0.98, 3.34, 6.29], "O43": [11.14, 4.56, 11.08], "O44": [3.51, 9.99, 1.9], "O45": [5.22, 8.38, 10.73], "O46": [10.27, 3.97, 5.01], "O47": [10.62, 11.44, 3.35], "O48": [2.98, 8.46, 7.41], "O49": [6.85, 8.41, 2.46], "O50": [8.49, 4.7, 10.19], "O51": [8.59, 6.02, 5.35], "O52": [1.84, 8.19, 9.87], "O53": [10.85, 8.11, 7.69], "O54": [10.34, 6.46, 9.56], "O55": [6.0, 0.86, 5.24], "O56": [10.48, 1.89, 7.87], "O57": [2.49, 5.82, 1.98], "O58": [6.36, 3.37, 11.1], "O59": [7.77, 2.43, 1.17], "O60": [2.82, 2.29, 1.79], "O61": [9.56, 1.97, 2.91], "O62": [0.11, 10.85, 7.28], "O63": [9.08, 9.69, 2.03], "O64": [10.58, 11.65, 9.97], "O65": [0.95, 3.55, 8.92], "O66": [7.04, 0.82, 11.59], "O67": [11.23, 5.51, 2.11], "O68": [4.67, 2.54, 3.69], "O69": [4.29, 10.86, 11.42], "O70": [7.08, 10.49, 5.05], "O71": [1.66, 2.88, 11.32], "O72": [7.17, 8.11, 6.27], "Si73": [8.43, 8.43, 2.76], "Si74": [10.99, 1.27, 2.9], "Si75": [2.52, 7.44, 8.6], "Si76": [9.83, 5.47, 10.72], "Si77": [10.29, 10.69, 11.25], "Si78": [1.83, 1.63, 0.7], "Si79": [5.08, 9.95, 10.34], "Si80": [6.75, 4.14, 7.05], "Si81": [5.96, 2.37, 4.67], "Si82": [9.43, 4.84, 6.08], "Si83": [3.73, 9.78, 3.46], "Si84": [5.6, 11.08, 5.29], "Si85": [8.33, 2.94, 2.59], "Si86": [7.11, 6.62, 5.65], "Si87": [11.09, 6.58, 8.14], "Si88": [2.96, 10.51, 0.49], "Si89": [1.41, 11.43, 8.04], "Si90": [4.35, 2.66, 2.11], "Si91": [10.75, 9.39, 6.72], "Si92": [0.4, 3.38, 10.44], "Si93": [3.75, 9.9, 7.46], "Si94": [4.8, 6.82, 10.46], "Si95": [0.4, 3.55, 4.8], "Si96": [1.25, 9.54, 10.5], "Si97": [0.92, 8.83, 3.95], "Si98": [9.98, 1.26, 9.28], "Si99": [6.57, 1.88, 0.26], "Si100": [9.66, 5.68, 1.75], "Si101": [1.19, 5.85, 2.94], "Si102": [0.66, 2.57, 7.66], "Si103": [8.03, 9.31, 5.59], "Si104": [5.67, 7.51, 3.1], "Si105": [10.56, 10.31, 2.19], "Si106": [3.94, 5.63, 1.33], "Si107": [6.88, 4.48, 10.05], "Se108": [7.53, 11.69, 10.82]}}, "gap_in_hse06_ev": 7.56, "gap_in_r2scan_ev": 6.42, "levels": [{"charges": "+2/+1", "above_valence_edge_in_hse06_ev": 0.71, "below_conduction_edge_in_hse06_ev": 6.85, "above_valence_edge_in_r2scan_ev": -0.32}, {"charges": "+1/0", "above_valence_edge_in_hse06_ev": 1.2, "below_conduction_edge_in_hse06_ev": 6.36, "above_valence_edge_in_r2scan_ev": 0.39}, {"charges": "0/−1", "above_valence_edge_in_hse06_ev": 5.72, "below_conduction_edge_in_hse06_ev": 1.84, "above_valence_edge_in_r2scan_ev": 4.67}], "vertical_levels": [{"from_charge": "+2", "to_charge": "+1", "above_valence_edge_in_hse06_ev": 3.5, "below_conduction_edge_in_hse06_ev": 4.06}, {"from_charge": "+1", "to_charge": "0", "above_valence_edge_in_hse06_ev": 2.81, "below_conduction_edge_in_hse06_ev": 4.75}, {"from_charge": "0", "to_charge": "+1", "above_valence_edge_in_hse06_ev": 0.0, "below_conduction_edge_in_hse06_ev": 7.56}, {"from_charge": "0", "to_charge": "−1", "above_valence_edge_in_hse06_ev": 7.98, "below_conduction_edge_in_hse06_ev": -0.42, "notes_on_hse06": ["Here it lies within the conduction band."]}, {"from_charge": "−1", "to_charge": "0", "above_valence_edge_in_hse06_ev": 3.22, "below_conduction_edge_in_hse06_ev": 4.34}], "u_by_charge_in_hse06_ev": {"+1": 0.49, "0": 4.52}, "states_in_hse06": [{"charge": "+2", "unpaired_electrons": 0, "lowest_of_the_charges_tried_at_fermi_levels": "below 0.71 eV", "formation_energy_in_r2scan_ev": 8.09, "correction_included_in_hse06_ev": 1.84, "bonds_of_the_added_Se": "O at 1.62, O at 1.63, O at 1.65, O at 1.66 Å", "other_minima": [{"uncorrected_energy_over_this_in_hse06_ev": -0.46, "unpaired_electrons": 0, "carriers": "some trapped elsewhere in the film"}, {"uncorrected_energy_over_this_in_hse06_ev": 1.59, "unpaired_electrons": 2, "carriers": "some trapped elsewhere in the film"}], "unpaired_electrons_tried_in_either_method": [0, 2], "starts": {"HSE06": 3, "r²SCAN": 18}, "largest_force_ev_per_angstrom": 0.025, "relaxed_positions_of_atoms_that_moved_over_0.15_angstrom": {"O3": [10.59, 2.1, 10.56], "O35": [8.59, 10.58, 11.49], "O39": [8.34, 1.03, 9.48], "O64": [10.35, 11.52, 9.97], "O66": [6.98, 0.68, 11.74]}}, {"charge": "+1", "unpaired_electrons": 1, "carriers": "on or beside the defect", "lowest_of_the_charges_tried_at_fermi_levels": "above 0.71 eV and below 1.20 eV", "formation_energy_in_r2scan_ev": 7.77, "correction_included_in_hse06_ev": 0.5, "bonds_of_the_added_Se": "O at 1.67, O at 1.72, O at 1.77, O at 1.84 Å", "atoms_with_most_spin": [{"atom": "O35", "spin": 0.34, "from_the_added_atom_angstrom": 1.8, "bonds": "Si at 1.66, Se at 1.84 Å"}, {"atom": "O66", "spin": 0.29, "from_the_added_atom_angstrom": 1.8, "bonds": "Si at 1.67, Se at 1.77 Å"}, {"atom": "Se108", "spin": 0.25}], "other_minima": [{"uncorrected_energy_over_this_in_hse06_ev": -0.4, "unpaired_electrons": 1, "carriers": "some trapped elsewhere in the film"}], "unpaired_electrons_tried_in_either_method": [1], "starts": {"HSE06": 2, "r²SCAN": 18}, "largest_force_ev_per_angstrom": 0.037, "relaxed_positions_of_atoms_that_moved_over_0.15_angstrom": {"O3": [10.6, 2.09, 10.58], "O8": [11.16, 9.14, 10.86], "O13": [10.52, 5.61, 7.0], "O22": [8.71, 4.41, 2.16], "O23": [4.39, 10.19, 8.97], "O27": [4.84, 6.76, 1.99], "O29": [10.74, 10.75, 0.67], "O31": [6.22, 6.03, 10.24], "O34": [4.49, 4.25, 1.74], "O35": [8.72, 10.2, 11.18], "O39": [8.44, 0.86, 9.55], "O40": [8.41, 3.96, 6.9], "O41": [8.94, 7.02, 2.28], "O48": [3.14, 8.48, 7.46], "O52": [2.03, 8.16, 9.91], "O57": [2.35, 5.8, 1.88], "O58": [6.31, 3.62, 11.22], "O59": [7.77, 2.2, 1.12], "O64": [10.57, 11.51, 10.01], "O66": [6.56, 1.04, 11.28], "Si77": [10.36, 10.47, 11.23], "Si90": [4.27, 2.74, 2.22], "Si98": [10.08, 1.16, 9.38], "Si99": [6.43, 2.03, 0.27], "Se108": [7.57, 11.62, 11.12]}}, {"charge": "0", "unpaired_electrons": 0, "carriers": "on or beside the defect", "lowest_of_the_charges_tried_at_fermi_levels": "above 1.20 eV and below 5.72 eV", "formation_energy_in_r2scan_ev": 8.16, "bonds_of_the_added_Se": "O at 1.72, O at 1.73, O at 1.81, O at 1.99 Å", "unpaired_electrons_tried_in_either_method": [0, 2], "starts": {"HSE06": 1, "r²SCAN": 33}, "largest_force_ev_per_angstrom": 0.034, "relaxed_positions_of_atoms_that_moved_over_0.15_angstrom": {"O1": [1.77, 9.89, 11.96], "O3": [11.04, 2.18, 10.68], "O6": [4.51, 8.5, 3.47], "O8": [10.89, 9.38, 10.83], "O11": [3.88, 5.94, 11.76], "O13": [10.38, 5.68, 7.03], "O15": [6.16, 6.66, 4.29], "O17": [3.62, 6.47, 9.23], "O20": [6.48, 10.14, 10.94], "O23": [4.71, 10.07, 8.96], "O26": [2.83, 11.07, 7.3], "O32": [1.22, 6.6, 8.04], "O34": [4.5, 4.09, 1.86], "O35": [8.61, 10.9, 11.44], "O36": [2.4, 0.72, 12.0], "O39": [8.59, 1.55, 9.85], "O43": [11.22, 4.69, 10.82], "O44": [3.35, 10.3, 1.88], "O45": [4.79, 8.2, 10.82], "O48": [3.07, 8.49, 7.65], "O51": [8.49, 5.89, 5.21], "O53": [10.8, 8.27, 7.69], "O54": [10.2, 6.58, 9.48], "O55": [6.13, 0.75, 5.28], "O56": [10.62, 2.17, 8.1], "O59": [7.84, 2.25, 1.14], "O60": [2.87, 2.06, 1.94], "O62": [0.19, 10.93, 7.17], "O64": [10.47, 11.74, 9.92], "O65": [1.35, 3.58, 8.97], "O66": [6.8, 0.73, 11.53], "O68": [4.71, 2.36, 3.79], "O69": [4.04, 10.82, 11.32], "O70": [7.04, 10.34, 4.95], "O71": [1.9, 3.29, 11.56], "Si79": [4.97, 9.77, 10.52], "Si87": [10.99, 6.72, 8.09], "Si88": [2.78, 10.63, 0.43], "Si90": [4.37, 2.54, 2.23], "Si92": [0.73, 3.56, 10.47], "Si93": [3.89, 9.9, 7.59], "Si94": [4.62, 6.62, 10.5], "Si98": [10.14, 1.52, 9.51], "Si102": [0.83, 2.65, 7.75], "Se108": [7.35, 11.69, 10.58]}}, {"charge": "−1", "unpaired_electrons": 1, "carriers": "on or beside the defect", "lowest_of_the_charges_tried_at_fermi_levels": "above 5.72 eV", "formation_energy_in_r2scan_ev": 12.84, "correction_included_in_hse06_ev": 0.37, "bonds_of_the_added_Se": "O at 1.75, O at 1.88, O at 1.97 Å", "atoms_with_most_spin": [{"atom": "Se108", "spin": 0.57}, {"atom": "O39", "spin": 0.24, "from_the_added_atom_angstrom": 2.4, "bonds": "Si at 1.56 Å"}], "other_minima": [{"uncorrected_energy_over_this_in_hse06_ev": 0.24, "unpaired_electrons": 1}], "unpaired_electrons_tried_in_either_method": [1], "starts": {"HSE06": 2, "r²SCAN": 18}, "largest_force_ev_per_angstrom": 0.041, "relaxed_positions_of_atoms_that_moved_over_0.15_angstrom": {"O2": [2.2, 9.72, 4.1], "O3": [10.98, 1.86, 10.57], "O5": [6.06, 3.2, 6.08], "O6": [4.46, 8.49, 3.89], "O8": [11.17, 9.09, 10.77], "O13": [10.55, 5.62, 6.97], "O14": [9.64, 6.17, 12.04], "O18": [0.08, 9.3, 2.56], "O19": [5.24, 1.88, 1.39], "O20": [6.57, 10.68, 10.27], "O22": [8.68, 4.43, 2.19], "O23": [4.47, 10.12, 8.94], "O27": [4.81, 6.8, 2.0], "O29": [10.69, 10.64, 0.56], "O34": [4.44, 4.3, 1.89], "O35": [8.68, 9.82, 11.3], "O39": [8.46, 1.29, 9.71], "O40": [8.43, 3.97, 6.96], "O41": [8.94, 7.05, 2.2], "O43": [11.13, 4.4, 10.99], "O48": [3.17, 8.43, 7.44], "O52": [2.09, 8.24, 9.91], "O54": [10.4, 6.35, 9.48], "O56": [10.55, 1.81, 8.02], "O57": [2.31, 5.84, 1.89], "O58": [6.28, 3.63, 11.28], "O59": [7.75, 2.2, 1.11], "O60": [2.78, 2.3, 1.97], "O63": [8.93, 9.75, 2.14], "O64": [10.34, 11.38, 9.91], "O65": [1.12, 3.5, 8.91], "O66": [6.39, 0.96, 11.42], "O67": [11.08, 5.52, 2.23], "O68": [4.65, 2.6, 3.87], "O71": [1.89, 3.04, 11.41], "Si77": [10.17, 10.32, 11.13], "Si90": [4.28, 2.76, 2.3], "Si92": [0.6, 3.29, 10.44], "Si98": [10.0, 1.15, 9.45], "Si99": [6.4, 1.94, 0.26], "Si104": [5.55, 7.54, 3.19], "Se108": [7.46, 11.35, 11.62]}}], "notes_on_the_results": {"warnings": ["HSE06 often shares a hole between two O in silica, as at five of our six sites of Al there, where spin resonance finds it on one."]}}